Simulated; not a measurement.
{"film": "amorphous In–Ga–Zn oxide (In:Ga:Zn = 1:3:2)", "defect": "one added H", "method": "Plane-wave PAW DFT in VASP 6.6.1, with the potentials In_d, Ga_d_GW, Zn, O and H, at 450 eV, in a periodic amorphous cell of about 72 metal atoms, made self-consistent at the one k-point (¼, ¼, ¼). Each run begins with a rough one in PBEsol, which in a charged cell gives a BRMIX warning, as it starts from neutral atoms. Every run is a single point at a structure that r²SCAN relaxed in our DFT code, in a cell that a learned potential had quenched. A defect's structure is a minimum from a search about one site. It needn't be the lowest there, nor its charge the stable one. The cell has one defect for about 100 O, and a uniform background cancels any charge. Its O are matched to the perfect film's by the least movement, which also names any vacant site, and a distance from the defect is from the nearest of that site and its H. r²SCAN and LAK are meta-GGAs, and HSE06 is a screened hybrid. A shift is a core electron's binding energy, as XPS sees it, less its element's mean in the perfect cell. An initial-state shift has no hole, and is that of the depth of r²SCAN's 1s level, for the metals too. A shift with the hole comes from the cost in total energy of taking an electron from one atom's O 1s, In 3d, Ga 2p or Zn 2p shell and out of the cell, while the valence electrons relax, without spin, and the atoms and the other core electrons are held. That cost less the 1s level's depth is set against its mean over eight O, or two atoms of that metal, drawn at random from the perfect cell, and the difference is added to the initial-state shift. A defect's cell is aligned with the perfect one on the levels of the half of the atoms that lie furthest from the defect. The atoms described are any hydroxyl's O, the nearest metal to any H on metal and, where electrons are trapped, the nearby metal or pair of metals whose spheres gain most s electrons in r²SCAN. Beside an H, those must also match the metals that hold the electrons in our DFT code. If that leaves no O or no metal, the most changed one is added, which is that within 4 Å whose 1s level the defect moves most, up or down. In, Ga and Zn count as bonded to O within 2.65, 2.35 and 2.5 Å, and to H within 2.45, 2.2 and 2.25, and H to O within 1.3.", "film's_making": "The film is modelled by 8 cubic, periodic and stoichiometric cells of 168 atoms, with no surface and no hydrogen of their own. A learned potential cooled each from a melt, at 10 K/ps from 1,900 to 700 K, at no pressure. r²SCAN relaxed the cells to zero pressure, though a cube keeps a shear stress of about 1 GPa, and aged them: it put a vacancy (neutral, and +2) or a proton at each O, or a hydride beside each metal atom, relaxed, undid that and relaxed again, and kept any form that was over 0.04 eV lower with no O–O or metal–metal bond. A wider search can still find lower ones. A sputtered or ALD film isn't made so, and its structure may differ.", "known_errors": "An initial-state shift can have the wrong sign beside a defect: in our first 450 or so defects, r²SCAN's hole added 0.4 to 1.0 eV at a hydroxyl, and took 0.3 to 1.0 eV from a metal with trapped electrons, 0.2 ± 0.1 from a hydride's metal and 0.1 ± 0.2 from an O beside a vacancy. Beside a charged defect that was alone, with no free carriers, the shifts would be roughly 0.2 eV higher for each positive charge and lower for each negative one, which can be 100% of them, and that isn't added. The few drawn atoms leave the zero of the shifts with a hole unsure by about 0.04 eV, or 8% of a shift of 0.5 eV. In five defects' cells, a cutoff of 600 eV or four k-points moved r²SCAN's shifts by at most 0.01 eV, or 2% of their mean size. Between gases, such shifts were within about 5% of those of PySCF with all electrons, though each metal had only two or three gases. No larger cell was tried, and no second code has repeated a film.", "lab_check": "Against hydroxyls' measured O 1s shifts in eight crystalline hydroxides and oxyhydroxides, r²SCAN's were 14% (0.16 eV) off on average, mostly too small, which passes our bar of 25%. LAK's and HSE06's were 12% off. In amorphous InGaZnO₄, ZnGa₂O₄ and ZnAl₂O₄, seven separations of O 1s from a metal's line, less the same in that metal's own oxide, were 92% (0.23 eV) off in r²SCAN, which misses that bar, though the sources themselves scatter by 0.1 to 0.3 eV. The shifts of metal–metal bonds in GaSe and InSe had the right sign and were 33% too small, but are too few for a test. No shift at a vacancy or a hydride was checked.", "series": "XPS shifts: added H atoms in amorphous In–Ga–Zn oxide (In:Ga:Zn = 1:3:2)", "cell": {"name": "cell 7, site 104", "atoms_with_no_defect": "In12 Ga36 Zn24 O96", "side_Å": 12.93, "film's_density_g/cm³": 5.48}, "charge": "−1", "hydrogen_is": "a hydroxyl", "atoms_within_4_Å_of_the_defect_or_described_below,_by_their_numbers_in_this_cell,_xyz_in_Å": "H 168: 0.00 0.00 0.00; O 91: -0.08 -0.69 0.70; O 109: 0.11 1.21 -1.08; Ga 42: -1.71 1.04 -1.34; Ga 26: -1.88 -1.17 1.12; Zn 62: 1.42 0.40 2.20; O 103: -2.53 -0.52 -0.73; Zn 66: 2.01 1.26 -1.29; In 11: 1.83 -2.15 0.32; In 0: -0.11 2.85 0.41; O 102: 2.67 0.90 0.65; O 90: 0.24 1.97 2.21; O 81: -2.13 2.38 -0.15; O 104: -0.37 -1.40 -2.91; O 78: -2.35 0.30 2.30; O 163: 1.75 -1.62 2.32; Ga 32: 1.12 -2.29 -2.14; O 85: -1.24 -2.80 1.74; Zn 56: -2.25 -1.78 -2.36; Zn 60: -1.10 1.30 3.42; O 95: 1.81 3.32 -0.54; Zn 59: -3.23 1.95 1.31", "about_this_form": ["Its H is bonded as at charge +1, and metals nearby trap the two further electrons. Except in Ga-rich films with no In, such forms nearly always lie over their site's form at +1 in HSE06, even with the Fermi level at the conduction edge."], "atoms": [{"line": "O 1s of atom 91", "is": "a hydroxyl's O", "neighbours_(and_how_many_O_each_metal_has)": "Ga at 1.91 Å (5 O), Zn at 2.38 Å (5 O), In at 2.44 Å (4 O); H at 0.988 Å", "from_the_defect_Å": 0.99, "in_the_perfect_film": "Ga at 1.80 Å (4 O), In at 2.02 Å (4 O), Zn at 2.02 Å (4 O)", "moved_from_there_Å": 2.41, "initial-state_shift_in_r²SCAN_eV": -0.53, "of_which_the_change_from_the_perfect_film_eV": -0.47, "shift_with_the_hole_eV": {"r²SCAN": -0.2, "LAK": -0.1, "HSE06": -0.25}}, {"line": "In 3d of atom 11", "is": "a metal with a share of the trapped electrons", "neighbours": "O at 2.07, 2.20, 2.28 and 2.44 Å; nearest metal Ga at 2.57 Å", "from_the_defect_Å": 2.84, "in_the_perfect_film": "O at 2.02, 2.04, 2.05 and 2.08 Å; nearest metal Zn at 2.87 Å", "moved_from_there_Å": 0.58, "s_electrons_gained_in_r²SCAN": 0.1, "initial-state_shift_in_r²SCAN_eV": 0.24, "of_which_the_change_from_the_perfect_film_eV": 0.27, "shift_with_the_hole_eV": {"r²SCAN": -0.22, "LAK": -0.21, "HSE06": -0.28}}, {"line": "Ga 2p of atom 32", "is": "a metal with a share of the trapped electrons", "neighbours": "O at 1.85, 1.87 and 1.90 Å; nearest metal In at 2.57 Å", "from_the_defect_Å": 3.33, "in_the_perfect_film": "O at 1.80, 1.83, 1.84 and 1.85 Å; nearest metal Ga at 2.85 Å", "moved_from_there_Å": 0.29, "s_electrons_gained_in_r²SCAN": 0.08, "initial-state_shift_in_r²SCAN_eV": 0.16, "of_which_the_change_from_the_perfect_film_eV": 0.34, "shift_with_the_hole_eV": {"r²SCAN": -0.3, "LAK": -0.33, "HSE06": -0.32}}], "other_atoms_within_4_Å": {"columns": "the atom (and its neighbours), its distance from the defect in Å, its initial-state shift in r²SCAN, and the change in that from the perfect film, in eV", "rows": ["O 109 (InGaZn) 1.63 -0.40 0.41", "Ga 42 (4 O) 2.41 0.06 0.32", "Ga 26 (5 O, was 4 O) 2.48 -0.19 -0.33", "Zn 62 (5 O, was 4 O) 2.65 -0.90 -0.15", "O 103 (Ga2Zn2, was Ga2Zn) 2.68 0.41 0.14", "Zn 66 (4 O) 2.70 0.32 0.77", "In 0 (5 O) 2.88 -0.10 0.39", "O 102 (Zn4) 2.89 -0.29 -0.03", "O 90 (InZn2) 2.97 -0.87 -0.10", "O 81 (InGaZn) 3.20 -0.47 0.14", "O 104 (Ga2Zn) 3.25 0.22 0.05", "O 78 (InGaZn2) 3.30 -0.07 -0.31", "O 163 (InZn3) 3.32 -0.58 -0.45", "O 85 (InGaZn) 3.52 -0.61 -0.63", "Zn 56 (4 O) 3.71 0.08 0.18", "Zn 60 (4 O) 3.82 -0.30 -0.05", "O 95 (In2Zn2, was In2Zn) 3.82 0.30 0.61", "Zn 59 (4 O) 3.99 -0.14 -0.11"]}, "initial-state_shifts_in_r²SCAN_of_the_cell's_95_O_other_than_a_hydroxyl's": {"mean_change_from_the_perfect_film_of_the_10_within_4_Å_eV": -0.02, "greatest_eV": {"here": 0.89, "at_the_same_sites_in_the_perfect_film": 0.91}, "number_over_+0.8_eV": {"here": 2, "at_the_same_sites_in_the_perfect_film": 1}}, "rough_addition_to_the_shifts_beside_the_defect_if_it_were_alone,_with_no_background_or_free_carriers,_as_a_point_charge_in_the_film's_calculated_static_permittivity_eV": -0.23, "mean_seconds_for_one_hole_on_16_vCPUs,_with_the_last_two_starting_from_r²SCAN's_orbitals": {"the start in PBEsol": 209, "r²SCAN": 375, "LAK": 392, "HSE06": 2316}, "run_times": ["r²SCAN ground state, with core levels and field gradients, in VASP, 2 runs (168 to 169 atoms): 560 to 778 s each on 16 vCPUs (Intel Xeon).", "single points with a core hole in r²SCAN, then LAK, then HSE06, in VASP, 3 runs (169 atoms): 2,691 to 4,020 s each on 16 vCPUs (AMD EPYC, Intel Xeon).", "LAK ground state, with core levels and field gradients, in VASP (169 atoms): 837 s on 16 vCPUs (AMD EPYC).", "HSE06 ground state, with core levels and field gradients, in VASP (169 atoms): 2,868 s on 16 vCPUs (AMD EPYC)."]}